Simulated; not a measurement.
{"formula": "Na2ZrTeS2", "space_group": "C2/m", "property": "relaxed structure and formation energy", "method": {"name": "r²SCAN", "program": "dft", "known_error": "On compounds other than oxides and halides in our tests, it missed measured formation enthalpies by 0.06 eV per atom and volumes by 1.6% on average. Its competing phases and elements may have used any of our builds. Put on one zero, their energies agreed within 0.13 meV per atom in nine of ten, but about one magnetic run in fifty ended in another state."}, "notes": ["A learned potential took the relaxation's first steps, and DFT finished it. No distortion of lower symmetry was looked for, except any that an order of spins or orbitals brings, so the crystal may be unstable against one.", "The values with spin–orbit coupling rest on a further run, with no atom moved. All the others leave it out.", "The hull is built from a list of measured and predicted phases of these elements, in the same method. Most of those were relaxed by a learned potential and then loosely by DFT, which in a few left the potential's cell as it was.", "In our tests the cohesive energies of 22 transition metals missed by 0.4 eV per atom on average, and a compound carries its elements' errors in proportion.", "A label such as Na1 counts that element's sites, in the structure's order.", "Our list of phases has no other structure of this formula, so none was compared.", "The gap in r²SCAN is typically 20 to 30% too narrow, by our tests."], "values": {"formation_energy_eV_per_atom": -1.489, "energy_above_hull_meV_per_atom": 36, "cohesive_energy_eV_per_atom": 4.16, "band_gap_eV": 1.22, "gap_is_direct": false, "least_direct_gap_eV": 1.54, "density_g_per_cm3": 3.69, "volume_Å3_per_atom": 24.66, "magnetic_order": "none", "formation_energy_with_spin_orbit_eV_per_atom": -1.487, "band_gap_with_spin_orbit_eV": 1.15, "least_direct_gap_with_spin_orbit_eV": 1.48, "dimensions_of_bonding": 3, "is_polar": false, "nearest_neighbours_Å": {"Zr–S": 2.52, "Na–S": 2.82, "Na–Te": 2.89}, "neighbours": {"Na1": "2 Te at 2.89 Å and 4 S at 3.17 Å [NaTe₂S₄ octahedron, uneven bonds, angles 80 to 100°]", "Na2": "2 Te at 2.95 Å and 4 S at 2.98 Å [NaTe₂S₄ octahedron, angles 81 to 99°]", "Na3": "4 S (2 at 2.82 and 2 at 3.23 Å) and 2 Te at 3.09 Å [NaS₄Te₂ octahedron, uneven bonds, angles 78 to 104°]", "Zr": "4 S (2 at 2.52 and 2 at 2.62 Å) and 2 Te at 2.99 Å [ZrS₄Te₂ octahedron, angles 80 to 100°]", "Te": "4 Na (1 at 2.89, 1 at 2.95 and 2 at 3.09 Å) and 2 Zr at 2.99 Å", "S": "2 Zr at 2.52 and 2.62 Å and 4 Na at 2.82 to 3.23 Å"}, "shortest_distances_of_other_pairs_Å": {"Zr–Zr": 3.79, "Na–Zr": 3.89, "Na–Na": 3.89}, "lowest_mixture_of_other_formulas": [{"formula": "Na2ZrS3", "space_group": "C2/m", "share_of_atoms": 0.667, "formation_energy_eV_per_atom": -1.718, "structure_is_from": "the Materials Project"}, {"formula": "Na2ZrTe3", "space_group": "C2/m", "share_of_atoms": 0.333, "formation_energy_eV_per_atom": -1.142, "structure_is_by_analogy": true}], "energy_above_that_mixture_meV_per_atom": 36}, "structure": {"cell": {"a": 6.869, "b": 12.365, "c": 7.406, "beta": 109.81}, "sites": [["Na", "2a", 0, 0, 0], ["Na", "2d", 0, 0.5, 0.5], ["Na", "4g", 0, 0.3239, 0], ["Zr", "4h", 0, 0.1854, 0.5], ["Te", "4i", 0.229, 0, 0.7361], ["S", "8j", 0.2392, 0.1836, 0.2902]], "relaxed_in": "r²SCAN", "before_relaxation": {"source": "a calculated one from the Open Quantum Materials Database", "space_group": "C2/m", "cell": {"a": 6.882, "b": 12.391, "c": 7.401, "beta": 109.82}, "sites": [["Na", "2a", 0, 0, 0], ["Na", "2d", 0, 0.5, 0.5], ["Na", "4g", 0, 0.3251, 0], ["Zr", "4h", 0, 0.1873, 0.5], ["Te", "4i", 0.2271, 0, 0.7344], ["S", "8j", 0.2383, 0.1831, 0.288]]}}, "notes_on_the_results": {"notes": ["Through their 2 Te and 4 S, Na1 and Na3 each share edges with 8 Na and 4 Zr, and corners with 2 Na (Na–Te/S–Na 163 to 174°) and 4 Zr. Through its 2 Te and 4 S, Na2 shares edges with 6 Na and 6 Zr, and corners with 6 Na (Na–S/Te–Na 163 to 174°). Through its 2 Te and 4 S, Zr shares edges with 9 Na and 3 Zr, and corners with 6 Na.", "The formation energy is relative to bcc Na, ω-Zr (lower in r²SCAN than its usual form), trigonal Te and orthorhombic S₈.", "No moments survive from a start with parallel spins.", "The band gap is indirect, from Γ to a point near k = (0.55, 0.18, −0.32). The least direct gap lies at the zone-boundary point k = (0.5, 0.5, −0.5). Here k is in the reciprocal axes of the conventional cell."]}, "run_times": {"relaxation_and_ground_state": ["The learned potential PET-MAD, first guess at the structure, which DFT may not use (12 atoms): 9 s on 4 vCPUs (Intel Xeon).", "r²SCAN single point, 3 runs (12 atoms): from 7 s (3×3×3 k-mesh) to 22 s (135 k-points) on 4 vCPUs (Intel Xeon), summing to 48 s.", "r²SCAN relaxation (12 atoms, 36 k-points, 6 steps): 22 s on 4 vCPUs (Intel Xeon).", "r²SCAN single point with band energies, 2 runs (12 atoms, 36 k-points): 6 s (bands at 79 k-points) and 9 s (bands at 67 k-points) on 16 vCPUs.", "r²SCAN single point with band energies (12 atoms, 36 k-points, bands at 45 k-points): 21 s on 4 vCPUs (Intel Xeon).", "r²SCAN+SOC single point with band energies (12 atoms, 3×3×3 k-mesh, bands at 13 k-points): 14 s on 16 vCPUs (Intel Xeon).", "Together these used 14 vCPU-minutes."]}}